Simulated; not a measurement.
{"formula": "Nb3VW4", "space_group": "P4/mmm", "property": "electric field gradients and quadrupole couplings", "method": {"name": "r²SCAN", "program": "dft", "known_error": "In our tests on 74 crystals, 83 quadrupole couplings of various elements lay typically 10% from the measured ones, and within 25% four times in five, though small ones can be far off."}, "notes": ["Spin–orbit coupling is left out, which can move the gradients at and beside W. In our tests it moved some heavy elements' by next to nothing, and Bi's in Bi₂Se₃ by over half."], "caution": "Some of these results are doubtful; see the notes after them.", "values": {"sites": null}, "structure": {"cell": {"a": 3.191, "c": 12.749}, "sites": [["Nb", "1a", 0, 0, 0], ["Nb", "2g", 0, 0, 0.2547], ["V", "1b", 0, 0, 0.5], ["W", "2h", 0.5, 0.5, 0.1279], ["W", "2h", 0.5, 0.5, 0.3829]], "relaxed_in": "r²SCAN", "starting_structure": "a calculated one from the Alexandria database"}, "ground_state": {"method": "r²SCAN", "program": "dft", "energy_above_hull_meV_per_atom": 49, "magnetic_order": "none"}, "notes_on_the_results": {"notes": ["The gradients are for atoms at rest. Vzz is the tensor's principal value of largest size, in 10²¹ V/m², and η its asymmetry. C_Q is the size of eQVzz/h, for ⁹³Nb, which has spin 9/2 and Q = −320 mb (Stone, IAEA, INDC(NDS)-0833, 2021). A site's number counts its element's sites in the structure's order. None is given as a value, since a gradient at Nb didn't settle.", "The gradient at Nb1 didn't settle, since its Vzz of about −0.01 changes by 0.14 on a coarser mesh of k-points.", "The gradient at Nb2 didn't settle, since its Vzz of about +0.14 changes by 0.23 on a coarser mesh of k-points.", "Vzz at other sites: V −0.90, W1 +3.39, W2 −2.19.", "At another element's site that isn't called unsure, a coarser mesh of k-points may change the gradient by up to a quarter, or by 0.04 × 10²¹ V/m² where it is small."]}, "run_times": {"this_property": ["r²SCAN single point with electric field gradients (8 atoms, 3,240 k-points): 16 s on 16 vCPUs (AMD EPYC).", "r²SCAN single point with electric field gradients (8 atoms, 1,452 k-points): 23 s on 4 vCPUs (AMD EPYC).", "Together these used 5.8 vCPU-minutes."]}}